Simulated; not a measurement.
{"series": "Loss of hmds from La(hmds)Z2 as a radical, in the gas", "what_changes": "the ligand Z, which stays", "about": "These values are gathered from the members' own records, and the series may have further members that aren't given here. A pair of members is compared in the methods that have both. The methods disagree on it if two put it in opposite orders, each by more than any stated margin, and it's otherwise too close to tell if one is within that margin. Signs are counted likewise. A percentage is null where the mean size is within the margin. Agreement between methods doesn't show that they're right.", "quantities": [{"quantity": "the reaction's enthalpy at 298 K, in kJ/mol", "methods_and_checks": ["Single points, in Gaussian bases, on PBE0-D3(BJ) structures, with shared vibrational and spin–orbit terms. CCSD(T) is in a triple-zeta basis, with MP2's correction to quadruple zeta. A member may never have been made. The check that follows covers only the members that are marked as within it. On 30 measured transition metals' bond enthalpies (nearly all to F, Cl or methyl, and none of them to Zr or Hf), ωB97M-V is off by a mean of 18 kJ/mol (4.8%), and passes the marks that were set beforehand."], "members": [{"member": "LaCp2(hmds) (Z = Cp)", "ωB97M-V": 481.1, "PBE0-D3(BJ)": 450.4, "r²SCAN-D4": 440.0, "ωB97M(2)": 473.6}, {"member": "La(hmds)3 (Z = hmds, bis(trimethylsilyl)amido)", "ωB97M-V": 503.8, "PBE0-D3(BJ)": 482.6, "r²SCAN-D4": 464.9, "ωB97M(2)": 492.5}], "agreement": {"margin": 4.0, "all methods": {"on_each_member's_sign": {"agree": 2, "disagree": 0}, "on_each_pair's_order": {"agree": 1, "disagree": 0}}, "PBE0-D3(BJ) against ωB97M-V": {"on_each_member's_sign": {"agree": 2, "disagree": 0}, "on_each_pair's_order": {"agree": 1, "disagree": 0}, "mean_difference": -26.0, "mean_absolute_difference_as_percent_of_the_mean_size": 5.3, "mean_absolute_difference_in_changes_between_members_as_percent_of_their_mean_size": 41.9}, "r²SCAN-D4 against ωB97M-V": {"on_each_member's_sign": {"agree": 2, "disagree": 0}, "on_each_pair's_order": {"agree": 1, "disagree": 0}, "mean_difference": -40.0, "mean_absolute_difference_as_percent_of_the_mean_size": 8.1, "mean_absolute_difference_in_changes_between_members_as_percent_of_their_mean_size": 9.7}, "ωB97M(2) against ωB97M-V": {"on_each_member's_sign": {"agree": 2, "disagree": 0}, "on_each_pair's_order": {"agree": 1, "disagree": 0}, "mean_difference": -9.4, "mean_absolute_difference_as_percent_of_the_mean_size": 1.9, "mean_absolute_difference_in_changes_between_members_as_percent_of_their_mean_size": 16.7}}}, {"quantity": "the length of the bond that breaks, in Å", "methods_and_checks": ["Relaxed in PBE0-D3(BJ), in the DFT code. On 33 measured gas-phase bond lengths, PBE0-D3(BJ) is off by a mean of 0.009 Å (0.5%), and passes the marks that were set beforehand."], "members": [{"member": "LaCp2(hmds) (Z = Cp)", "PBE0-D3(BJ)": 2.336}, {"member": "La(hmds)3 (Z = hmds, bis(trimethylsilyl)amido)", "PBE0-D3(BJ)": 2.337}]}]}